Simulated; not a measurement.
{"material": "amorphous Hf₀.₉Mg₀.₁O₁.₉ on InSb", "family": "amorphous insulators on silicon, germanium and other cubic channels", "design": {"channel": "InSb", "host": "Hf", "guest": "Mg", "share": 0.1, "nitrogen": 0}, "what": "one periodic stack of amorphous Hf₀.₉Mg₀.₁O₁.₉ and InSb(001), with two interfaces", "formula": "Hf55In48Mg6O128Sb40", "method": "A stack is periodic, with two abrupt interfaces on InSb(001), and has no native oxide, interlayer, hydrogen or fixed charge. Both of the channel's faces end in In. The insulator has just enough extra anions to take the electrons of the faces' cut bonds. The insulator was melted and quenched between the faces by the learned potential PET-MAD, with every mass set to 25 u, under restraints that keep the channel whole, its back bonds free of anions, the anions apart and the film unpolarised. Then r²SCAN relaxed it for up to about eight steps at one k-point, with the channel's inner planes held, and lined up the two sides by the potentials at their atoms. The insulator's edges are medians over 6 cells of the glass alone, which PET-MAD quenched and r²SCAN relaxed. They are from PBE0 with 1/ε∞ of exact exchange, in one snapshot of PET-MAD's zero-point and 300 K vibrations. The channel's edges are HSE06's at r²SCAN's lattice, with the valence edge raised as spin–orbit coupling raises r²SCAN's. The code is our DFT code, but for the channel's lattice and spin–orbit shift and the glass's ε∞, which are VASP's.", "check_against_measurements": {"summary": "This method failed its check, against internal photoemission from one group on 12 channels and photoemission from seven groups on silicon. Between channels, a change in the insulator's conduction edge over the channel's valence edge was 0.68 eV off (root mean square), where 0.5 was allowed and predicting no change gives 0.70. A change of insulator was 0.69 eV off for electrons, against 0.64, and 0.87 for holes, against 0.92. Without silica, both were about twice as far off as predicting no change. Against internal photoemission, the conduction edges of insulators other than silica lay 0.5 eV too low on silicon, on average, and 0.5 eV too high on germanium. Barriers for holes were 0.7 eV too high on average, and Al₂O₃'s and HfO₂'s on silicon 0.9 to 2.3 eV too high. Nine of the alloy channels weren't compared, SiGe among them. The channel's gap, which the barrier for electrons subtracts, is unchecked, as are the density, the permittivity and the bonds.", "properties": {}}, "caveats": ["The potential feels no long-range field, and it sets where the ions near the interface end up, and so the interface's dipole. Melting eight pairs again in r²SCAN moved their mean barriers by up to 0.7 eV, and the standard errors leave that out.", "A stack has a gap if r²SCAN gives it over 0.3 eV at its one k-point. The others are averaged in, and the mean is unsound if they are the majority.", "By our own rule, a cell is partly crystallised if its cations' strongest Bragg peak is over half a perfect crystal's. Glassy ones have 0.15 to 0.4 of it, and some lie between.", "The hybrid's gaps of these glasses can miss those of real films by about 2 eV either way. Silica's is 9.9 eV against a measured 8.9 (Afanas'ev and Stesmans, 2000)."], "caution": "Some of these results are doubtful; see the notes after them.", "this_stack": {"electron_barrier_ev": 2.82, "hole_barrier_ev": 3.156, "r2scan_gap_at_one_k_point_ev": 0.883}, "mean_of_all_stacks": {"electron_barrier_ev": 3.04, "hole_barrier_ev": 2.935, "percent_with_a_gap": 100.0}, "partly_crystallised": false, "strongest_bragg_peak_of_the_cations": 0.154, "mean_atom_of_the_channel_faces": {"bonds_to_insulator_anions": 2.5, "bonds_to_insulator_cations": 0.188, "bonds_along_the_face": 0.0, "share_with_under_four_bonds": 0.0}, "largest_force_left_ev_angstrom": 0.127, "quench_ps": 14.1, "structure_from_learned_potential": {"lattice_angstrom": [[13.113, 0.0, 0.0], [0.0, 13.113, 0.0], [0.0, 0.0, 32.267]], "sites_fractional": [["In", 0.0386, 0.0307, 0.5156], ["In", 0.2386, 0.2457, 0.4992], ["In", 0.9691, 0.4386, 0.5053], ["In", 0.2409, 0.7004, 0.499], ["In", 0.5178, 0.9884, 0.519], ["In", 0.7149, 0.2309, 0.5029], ["In", 0.4505, 0.4832, 0.5177], ["In", 0.7575, 0.7775, 0.507], ["Sb", 0.118, 0.3697, 0.4478], ["Sb", 0.3825, 0.1131, 0.462], ["Sb", 0.1287, 0.874, 0.4612], ["Sb", 0.3859, 0.612, 0.4496], ["Sb", 0.601, 0.3787, 0.4606], ["Sb", 0.8757, 0.1194, 0.4625], ["Sb", 0.618, 0.8767, 0.4553], ["Sb", 0.8733, 0.6182, 0.4646], ["In", 0.9889, 0.2379, 0.4046], ["In", 0.2498, 0.9994, 0.4085], ["In", 0.9966, 0.748, 0.4103], ["In", 0.2472, 0.4977, 0.4025], ["In", 0.4918, 0.2445, 0.4075], ["In", 0.7529, 0.0013, 0.4072], ["In", 0.5022, 0.7517, 0.4031], ["In", 0.7455, 0.5004, 0.4102], ["Sb", 0.125, 0.125, 0.3556], ["Sb", 0.375, 0.375, 0.3556], ["Sb", 0.125, 0.625, 0.3556], ["Sb", 0.375, 0.875, 0.3556], ["Sb", 0.625, 0.125, 0.3556], ["Sb", 0.875, 0.375, 0.3556], ["Sb", 0.625, 0.625, 0.3556], ["Sb", 0.875, 0.875, 0.3556], ["In", 0.0, 0.0, 0.3048], ["In", 0.25, 0.25, 0.3048], ["In", 0.0, 0.5, 0.3048], ["In", 0.25, 0.75, 0.3048], ["In", 0.5, 0.0, 0.3048], ["In", 0.75, 0.25, 0.3048], ["In", 0.5, 0.5, 0.3048], ["In", 0.75, 0.75, 0.3048], ["Sb", 0.125, 0.375, 0.254], ["Sb", 0.375, 0.125, 0.254], ["Sb", 0.125, 0.875, 0.254], ["Sb", 0.375, 0.625, 0.254], ["Sb", 0.625, 0.375, 0.254], ["Sb", 0.875, 0.125, 0.254], ["Sb", 0.625, 0.875, 0.254], ["Sb", 0.875, 0.625, 0.254], ["In", 0.0, 0.25, 0.2032], ["In", 0.25, 0.0, 0.2032], ["In", 0.0, 0.75, 0.2032], ["In", 0.25, 0.5, 0.2032], ["In", 0.5, 0.25, 0.2032], ["In", 0.75, 0.0, 0.2032], ["In", 0.5, 0.75, 0.2032], ["In", 0.75, 0.5, 0.2032], ["Sb", 0.125, 0.125, 0.1524], ["Sb", 0.375, 0.375, 0.1524], ["Sb", 0.125, 0.625, 0.1524], ["Sb", 0.375, 0.875, 0.1524], ["Sb", 0.625, 0.125, 0.1524], ["Sb", 0.875, 0.375, 0.1524], ["Sb", 0.625, 0.625, 0.1524], ["Sb", 0.875, 0.875, 0.1524], ["In", 0.0023, 0.9956, 0.1011], ["In", 0.2576, 0.2434, 0.1004], ["In", 0.0012, 0.4971, 0.0997], ["In", 0.256, 0.7436, 0.1012], ["In", 0.495, 0.0057, 0.1033], ["In", 0.7479, 0.2556, 0.1005], ["In", 0.507, 0.494, 0.1011], ["In", 0.7604, 0.7419, 0.0986], ["Sb", 0.1415, 0.3791, 0.0511], ["Sb", 0.3814, 0.1214, 0.046], ["Sb", 0.1264, 0.8626, 0.0514], ["Sb", 0.3859, 0.6219, 0.0503], ["Sb", 0.6309, 0.3806, 0.0475], ["Sb", 0.8859, 0.1344, 0.0527], ["Sb", 0.6253, 0.8827, 0.0558], ["Sb", 0.8856, 0.6162, 0.0411], ["In", 0.0429, 0.2297, 0.0041], ["In", 0.2793, 0.9574, 0.0021], ["In", 0.049, 0.7104, 0.992], ["In", 0.2711, 0.4911, 0.994], ["In", 0.4979, 0.2603, 0.9927], ["In", 0.7178, 0.0476, 0.0131], ["In", 0.4964, 0.7713, 0.0018], ["In", 0.7473, 0.5086, 0.9839], ["O", 0.2799, 0.7295, 0.7319], ["O", 0.4659, 0.5527, 0.6551], ["O", 0.826, 0.3133, 0.7968], ["O", 0.3703, 0.7557, 0.8903], ["O", 0.3779, 0.914, 0.7247], ["Hf", 0.3495, 0.0662, 0.6117], ["O", 0.5455, 0.2158, 0.6754], ["O", 0.8577, 0.1067, 0.7748], ["O", 0.6061, 0.5734, 0.9602], ["O", 0.202, 0.9409, 0.6823], ["Hf", 0.1552, 0.6435, 0.7301], ["O", 0.519, 0.5411, 0.5724], ["O", 0.5819, 0.3482, 0.9435], ["Hf", 0.7336, 0.3896, 0.8324], ["Hf", 0.1501, 0.6623, 0.8265], ["Hf", 0.7113, 0.0183, 0.575], ["Hf", 0.4118, 0.758, 0.7682], ["O", 0.3781, 0.0936, 0.6725], ["Hf", 0.9285, 0.3685, 0.9095], ["Hf", 0.6994, 0.0396, 0.7707], ["O", 0.3996, 0.2106, 0.9361], ["O", 0.2202, 0.7737, 0.5572], ["Hf", 0.1204, 0.5175, 0.9083], ["Hf", 0.7116, 0.2528, 0.9359], ["O", 0.6352, 0.0847, 0.6241], ["Mg", 0.6856, 0.1052, 0.6823], ["Mg", 0.6056, 0.7765, 0.5961], ["O", 0.1294, 0.3173, 0.7921], ["O", 0.9748, 0.9242, 0.7767], ["Hf", 0.0989, 0.2422, 0.5893], ["Hf", 0.6213, 0.9401, 0.9264], ["O", 0.5917, 0.3186, 0.8106], ["Hf", 0.5072, 0.9147, 0.6881], ["O", 0.3116, 0.7293, 0.633], ["O", 0.4119, 0.4286, 0.8903], ["O", 0.5815, 0.0712, 0.8931], ["Hf", 0.0521, 0.8332, 0.9041], ["O", 0.3886, 0.1217, 0.7557], ["Hf", 0.686, 0.657, 0.7949], ["O", 0.1089, 0.0404, 0.7467], ["O", 0.0696, 0.5875, 0.6804], ["O", 0.5009, 0.3544, 0.7297], ["O", 0.1255, 0.5974, 0.5245], ["O", 0.4781, 0.561, 0.737], ["Mg", 0.8665, 0.0178, 0.9248], ["O", 0.7975, 0.3736, 0.9487], ["Hf", 0.1006, 0.2566, 0.8502], ["Hf", 0.1294, 0.2734, 0.7332], ["O", 0.787, 0.378, 0.7162], ["O", 0.2297, 0.966, 0.6005], ["O", 0.9926, 0.2045, 0.7302], ["O", 0.1369, 0.5701, 0.604], ["Hf", 0.2002, 0.4804, 0.5601], ["Hf", 0.3929, 0.614, 0.6033], ["O", 0.643, 0.6375, 0.6343], ["O", 0.975, 0.9914, 0.6728], ["O", 0.6662, 0.2864, 0.5625], ["Hf", 0.5713, 0.6332, 0.6956], ["Hf", 0.6389, 0.3266, 0.7015], ["Hf", 0.9566, 0.0427, 0.7317], ["O", 0.3679, 0.9764, 0.8675], ["O", 0.2554, 0.012, 0.7937], ["Mg", 0.2983, 0.8201, 0.6836], ["O", 0.214, 0.4131, 0.9381], ["Hf", 0.9685, 0.7034, 0.6639], ["O", 0.4906, 0.9781, 0.9534], ["O", 0.8098, 0.9177, 0.5405], ["Hf", 0.291, 0.8465, 0.8502], ["O", 0.8712, 0.7798, 0.7063], ["O", 0.038, 0.1076, 0.8305], ["O", 0.7979, 0.9839, 0.7181], ["O", 0.6442, 0.1664, 0.9797], ["Hf", 0.3884, 0.4627, 0.7068], ["O", 0.0083, 0.9724, 0.9257], ["Hf", 0.3893, 0.5957, 0.8665], ["O", 0.8543, 0.5961, 0.6664], ["O", 0.9489, 0.6399, 0.5974], ["Hf", 0.4108, 0.0408, 0.8101], ["O", 0.4104, 0.9154, 0.6385], ["O", 0.4953, 0.7652, 0.7088], ["O", 0.2837, 0.0141, 0.9406], ["Hf", 0.3406, 0.8415, 0.588], ["O", 0.1805, 0.7446, 0.8825], ["Mg", 0.7739, 0.5228, 0.7054], ["O", 0.4009, 0.4963, 0.8145], ["O", 0.6365, 0.8486, 0.6574], ["Hf", 0.421, 0.0685, 0.9131], ["O", 0.7523, 0.4782, 0.5959], ["Hf", 0.9097, 0.8636, 0.5812], ["O", 0.9852, 0.7857, 0.5392], ["Hf", 0.78, 0.8789, 0.6735], ["O", 0.688, 0.3201, 0.6395], ["O", 0.54, 0.5924, 0.8835], ["Hf", 0.4969, 0.4768, 0.939], ["Hf", 0.7976, 0.8448, 0.8439], ["O", 0.3071, 0.375, 0.7496], ["Hf", 0.1657, 0.4801, 0.6553], ["O", 0.9445, 0.2611, 0.8613], ["O", 0.8229, 0.7416, 0.7898], ["O", 0.8104, 0.1535, 0.5839], ["O", 0.0815, 0.3827, 0.5469], ["O", 0.7822, 0.6243, 0.9338], ["O", 0.4322, 0.1571, 0.8513], ["Hf", 0.2764, 0.7267, 0.9398], ["O", 0.2576, 0.324, 0.8511], ["O", 0.2528, 0.1881, 0.6013], ["O", 0.1789, 0.1875, 0.8967], ["O", 0.5837, 0.7882, 0.9476], ["O", 0.0719, 0.1208, 0.6284], ["Hf", 0.6489, 0.6795, 0.9116], ["O", 0.1231, 0.1051, 0.9825], ["O", 0.2385, 0.1841, 0.712], ["O", 0.9745, 0.7205, 0.9341], ["Hf", 0.7962, 0.6243, 0.6081], ["O", 0.1913, 0.553, 0.7808], ["O", 0.6857, 0.2869, 0.8762], ["Hf", 0.9122, 0.113, 0.6302], ["Mg", 0.5244, 0.4412, 0.7869], ["O", 0.9502, 0.2686, 0.6091], ["O", 0.6387, 0.0975, 0.5293], ["Hf", 0.843, 0.2509, 0.7416], ["Hf", 0.895, 0.6251, 0.8904], ["Hf", 0.1097, 0.9773, 0.8087], ["O", 0.6811, 0.8402, 0.8845], ["O", 0.8182, 0.1553, 0.9082], ["O", 0.0403, 0.6015, 0.8624], ["Hf", 0.104, 0.9624, 0.6358], ["O", 0.6658, 0.5061, 0.8002], ["O", 0.9716, 0.5129, 0.9282], ["O", 0.0444, 0.6678, 0.7783], ["O", 0.1156, 0.1687, 0.5337], ["O", 0.8411, 0.1606, 0.6798], ["Hf", 0.3135, 0.3225, 0.9097], ["O", 0.2334, 0.5447, 0.8616], ["O", 0.7481, 0.9728, 0.9557], ["O", 0.1693, 0.6114, 0.96], ["Hf", 0.5803, 0.2242, 0.609], ["O", 0.9928, 0.282, 0.9491], ["O", 0.6965, 0.1987, 0.7331], ["Hf", 0.2634, 0.0334, 0.728], ["O", 0.8511, 0.3491, 0.5307], ["O", 0.3961, 0.9756, 0.5601], ["O", 0.3524, 0.3346, 0.6694], ["O", 0.6012, 0.0088, 0.7165], ["O", 0.3237, 0.6973, 0.818], ["O", 0.6334, 0.4793, 0.6833], ["O", 0.498, 0.3628, 0.6105], ["O", 0.7475, 0.6754, 0.8565], ["O", 0.8151, 0.9748, 0.6239], ["O", 0.2591, 0.5419, 0.697], ["O", 0.1605, 0.8217, 0.8089], ["O", 0.7297, 0.7141, 0.5645], ["Hf", 0.0814, 0.6965, 0.5712], ["O", 0.3084, 0.4815, 0.6132], ["O", 0.5487, 0.7121, 0.7921], ["Hf", 0.3438, 0.3188, 0.6059], ["O", 0.0606, 0.7631, 0.7107], ["O", 0.4395, 0.1841, 0.5907], ["O", 0.8344, 0.4717, 0.8672], ["O", 0.7233, 0.1285, 0.825], ["O", 0.6962, 0.6354, 0.7317], ["O", 0.9348, 0.7812, 0.863], ["O", 0.1782, 0.3613, 0.6121], ["O", 0.0494, 0.8111, 0.6217], ["O", 0.4045, 0.8775, 0.8046], ["O", 0.9967, 0.9894, 0.5798], ["O", 0.15, 0.8201, 0.9535], ["O", 0.1546, 0.9452, 0.8705], ["O", 0.0718, 0.3917, 0.8782], ["O", 0.6088, 0.9101, 0.5664], ["O", 0.3986, 0.3976, 0.9749], ["Hf", 0.8076, 0.3183, 0.5874], ["Hf", 0.5867, 0.1854, 0.8429], ["Hf", 0.4052, 0.2197, 0.7084], ["O", 0.5583, 0.07, 0.7981], ["O", 0.7217, 0.912, 0.7981], ["Hf", 0.1437, 0.0594, 0.9266], ["Hf", 0.2651, 0.4303, 0.8055], ["O", 0.313, 0.363, 0.5426], ["O", 0.4585, 0.7466, 0.5782], ["O", 0.3677, 0.5928, 0.9338], ["O", 0.3246, 0.5787, 0.5449], ["Hf", 0.9514, 0.7797, 0.7602], ["O", 0.1045, 0.3781, 0.6932], ["Hf", 0.6022, 0.4763, 0.6193], ["O", 0.8441, 0.781, 0.6296], ["O", 0.8582, 0.9826, 0.8631], ["O", 0.3493, 0.8137, 0.9806], ["Hf", 0.8687, 0.1308, 0.8449]]}, "structure_after_r2scan": {"lattice_angstrom": [[13.113, 0.0, 0.0], [0.0, 13.113, 0.0], [0.0, 0.0, 32.267]], "sites_fractional": [["In", 0.0378, 0.0318, 0.5163], ["In", 0.2369, 0.2457, 0.5004], ["In", 0.9722, 0.4359, 0.5055], ["In", 0.2383, 0.7004, 0.4982], ["In", 0.5167, 0.997, 0.5212], ["In", 0.7186, 0.2394, 0.506], ["In", 0.4596, 0.4939, 0.5151], ["In", 0.7598, 0.7754, 0.5067], ["Sb", 0.1184, 0.3681, 0.4473], ["Sb", 0.3815, 0.1152, 0.4632], ["Sb", 0.1279, 0.8756, 0.4623], ["Sb", 0.3868, 0.618, 0.4489], ["Sb", 0.6033, 0.3791, 0.4605], ["Sb", 0.8739, 0.1204, 0.4648], ["Sb", 0.6186, 0.8816, 0.4579], ["Sb", 0.8758, 0.6177, 0.465], ["In", 0.9866, 0.236, 0.4047], ["In", 0.2502, 0.999, 0.4087], ["In", 0.9971, 0.7489, 0.4103], ["In", 0.2484, 0.4983, 0.4027], ["In", 0.4924, 0.2452, 0.4077], ["In", 0.7534, 0.0016, 0.4077], ["In", 0.5072, 0.7573, 0.4033], ["In", 0.7473, 0.502, 0.41], ["Sb", 0.125, 0.125, 0.3556], ["Sb", 0.375, 0.375, 0.3556], ["Sb", 0.125, 0.625, 0.3556], ["Sb", 0.375, 0.875, 0.3556], ["Sb", 0.625, 0.125, 0.3556], ["Sb", 0.875, 0.375, 0.3556], ["Sb", 0.625, 0.625, 0.3556], ["Sb", 0.875, 0.875, 0.3556], ["In", 0.0, 0.0, 0.3048], ["In", 0.25, 0.25, 0.3048], ["In", 0.0, 0.5, 0.3048], ["In", 0.25, 0.75, 0.3048], ["In", 0.5, 0.0, 0.3048], ["In", 0.75, 0.25, 0.3048], ["In", 0.5, 0.5, 0.3048], ["In", 0.75, 0.75, 0.3048], ["Sb", 0.125, 0.375, 0.254], ["Sb", 0.375, 0.125, 0.254], ["Sb", 0.125, 0.875, 0.254], ["Sb", 0.375, 0.625, 0.254], ["Sb", 0.625, 0.375, 0.254], ["Sb", 0.875, 0.125, 0.254], ["Sb", 0.625, 0.875, 0.254], ["Sb", 0.875, 0.625, 0.254], ["In", 0.0, 0.25, 0.2032], ["In", 0.25, 0.0, 0.2032], ["In", 0.0, 0.75, 0.2032], ["In", 0.25, 0.5, 0.2032], ["In", 0.5, 0.25, 0.2032], ["In", 0.75, 0.0, 0.2032], ["In", 0.5, 0.75, 0.2032], ["In", 0.75, 0.5, 0.2032], ["Sb", 0.125, 0.125, 0.1524], ["Sb", 0.375, 0.375, 0.1524], ["Sb", 0.125, 0.625, 0.1524], ["Sb", 0.375, 0.875, 0.1524], ["Sb", 0.625, 0.125, 0.1524], ["Sb", 0.875, 0.375, 0.1524], ["Sb", 0.625, 0.625, 0.1524], ["Sb", 0.875, 0.875, 0.1524], ["In", 0.0017, 0.9958, 0.1012], ["In", 0.2561, 0.2452, 0.1001], ["In", 0.0, 0.4978, 0.0992], ["In", 0.2529, 0.7471, 0.1013], ["In", 0.4944, 0.006, 0.1029], ["In", 0.7472, 0.2572, 0.1009], ["In", 0.5042, 0.4972, 0.1002], ["In", 0.7587, 0.7438, 0.0986], ["Sb", 0.1412, 0.3816, 0.0504], ["Sb", 0.3796, 0.1227, 0.046], ["Sb", 0.1221, 0.8634, 0.0507], ["Sb", 0.3834, 0.6277, 0.05], ["Sb", 0.6318, 0.3834, 0.0479], ["Sb", 0.8846, 0.135, 0.0531], ["Sb", 0.625, 0.8841, 0.0549], ["Sb", 0.882, 0.6175, 0.0417], ["In", 0.0401, 0.2306, 0.0049], ["In", 0.2733, 0.9608, 0.0026], ["In", 0.0451, 0.7102, 0.9917], ["In", 0.2713, 0.4963, 0.9939], ["In", 0.4958, 0.2662, 0.9943], ["In", 0.7157, 0.0504, 0.0132], ["In", 0.493, 0.7773, 0.001], ["In", 0.7465, 0.5121, 0.9839], ["O", 0.2802, 0.7297, 0.7318], ["O", 0.4671, 0.5512, 0.6543], ["O", 0.8246, 0.3106, 0.7985], ["O", 0.3675, 0.7608, 0.8912], ["O", 0.3788, 0.9101, 0.727], ["Hf", 0.3482, 0.0629, 0.6129], ["O", 0.5478, 0.21, 0.6749], ["O", 0.8562, 0.1073, 0.7753], ["O", 0.6058, 0.5767, 0.9606], ["O", 0.2023, 0.9399, 0.6829], ["Hf", 0.1559, 0.644, 0.7297], ["O", 0.5224, 0.5403, 0.5722], ["O", 0.58, 0.3515, 0.9445], ["Hf", 0.731, 0.3917, 0.8323], ["Hf", 0.1483, 0.6656, 0.8265], ["Hf", 0.7117, 0.0171, 0.5764], ["Hf", 0.4099, 0.7659, 0.768], ["O", 0.3787, 0.0854, 0.6745], ["Hf", 0.927, 0.3695, 0.9097], ["Hf", 0.6962, 0.0418, 0.7713], ["O", 0.3961, 0.2155, 0.9379], ["O", 0.2204, 0.7693, 0.5575], ["Hf", 0.1197, 0.5179, 0.9083], ["Hf", 0.7087, 0.2563, 0.9361], ["O", 0.6362, 0.079, 0.6263], ["Mg", 0.68, 0.1024, 0.6839], ["Mg", 0.6049, 0.7742, 0.5943], ["O", 0.1277, 0.3239, 0.7917], ["O", 0.9714, 0.9266, 0.7765], ["Hf", 0.1005, 0.2404, 0.5905], ["Hf", 0.6201, 0.9439, 0.9258], ["O", 0.5898, 0.3222, 0.8099], ["Hf", 0.5066, 0.9145, 0.6885], ["O", 0.3122, 0.7255, 0.6327], ["O", 0.4082, 0.4297, 0.8921], ["O", 0.5802, 0.0779, 0.8946], ["Hf", 0.0504, 0.8369, 0.904], ["O", 0.3881, 0.1227, 0.7565], ["Hf", 0.6844, 0.6606, 0.7943], ["O", 0.1069, 0.0396, 0.7461], ["O", 0.0702, 0.5877, 0.6804], ["O", 0.5009, 0.3496, 0.7285], ["O", 0.1262, 0.5934, 0.5241], ["O", 0.4822, 0.553, 0.7363], ["Mg", 0.8644, 0.0233, 0.924], ["O", 0.7957, 0.3756, 0.9494], ["Hf", 0.0995, 0.2595, 0.8488], ["Hf", 0.1315, 0.2766, 0.7333], ["O", 0.7855, 0.3786, 0.7179], ["O", 0.2292, 0.9621, 0.6014], ["O", 0.9953, 0.2078, 0.7336], ["O", 0.1383, 0.5682, 0.6035], ["Hf", 0.2018, 0.4758, 0.5602], ["Hf", 0.393, 0.6108, 0.6027], ["O", 0.6443, 0.6376, 0.6346], ["O", 0.9732, 0.9846, 0.673], ["O", 0.6678, 0.3026, 0.5635], ["Hf", 0.5707, 0.6316, 0.6949], ["Hf", 0.639, 0.3234, 0.7003], ["Hf", 0.9536, 0.0473, 0.7302], ["O", 0.3663, 0.9806, 0.869], ["O", 0.2537, 0.0137, 0.7942], ["Mg", 0.301, 0.8201, 0.6828], ["O", 0.2172, 0.4141, 0.9384], ["Hf", 0.9699, 0.7034, 0.6639], ["O", 0.4896, 0.9808, 0.9541], ["O", 0.8089, 0.9177, 0.5408], ["Hf", 0.2901, 0.851, 0.8505], ["O", 0.8722, 0.7815, 0.7063], ["O", 0.0391, 0.1103, 0.8307], ["O", 0.7915, 0.9855, 0.7179], ["O", 0.645, 0.1723, 0.9818], ["Hf", 0.3893, 0.4595, 0.7046], ["O", 0.0063, 0.9762, 0.9257], ["Hf", 0.3868, 0.5992, 0.8667], ["O", 0.8543, 0.5984, 0.6671], ["O", 0.9501, 0.6375, 0.5983], ["Hf", 0.4083, 0.045, 0.8111], ["O", 0.4064, 0.9091, 0.6401], ["O", 0.4954, 0.7638, 0.7089], ["O", 0.2811, 0.0195, 0.9417], ["Hf", 0.34, 0.8385, 0.5879], ["O", 0.1783, 0.7483, 0.8826], ["Mg", 0.7732, 0.5217, 0.7045], ["O", 0.4006, 0.4995, 0.8155], ["O", 0.6381, 0.85, 0.66], ["Hf", 0.4195, 0.0726, 0.9143], ["O", 0.7577, 0.4774, 0.5987], ["Hf", 0.9105, 0.8626, 0.5806], ["O", 0.9831, 0.7816, 0.5391], ["Hf", 0.7821, 0.8798, 0.6735], ["O", 0.6939, 0.3101, 0.6401], ["O", 0.5363, 0.5975, 0.8848], ["Hf", 0.4955, 0.48, 0.9398], ["Hf", 0.7971, 0.8483, 0.8436], ["O", 0.3071, 0.3785, 0.7494], ["Hf", 0.1658, 0.4802, 0.6552], ["O", 0.9452, 0.2627, 0.8616], ["O", 0.8224, 0.7452, 0.7896], ["O", 0.8064, 0.1558, 0.5859], ["O", 0.0811, 0.3794, 0.5481], ["O", 0.7812, 0.6268, 0.934], ["O", 0.4294, 0.1617, 0.8528], ["Hf", 0.2728, 0.7298, 0.9399], ["O", 0.2567, 0.3256, 0.8492], ["O", 0.2528, 0.1849, 0.6038], ["O", 0.1783, 0.1928, 0.8968], ["O", 0.5835, 0.7919, 0.9478], ["O", 0.0721, 0.1176, 0.6301], ["Hf", 0.648, 0.683, 0.9115], ["O", 0.1204, 0.1074, 0.9821], ["O", 0.2391, 0.1839, 0.7132], ["O", 0.972, 0.7228, 0.9342], ["Hf", 0.797, 0.6253, 0.6086], ["O", 0.1915, 0.5567, 0.7812], ["O", 0.6812, 0.2919, 0.8764], ["Hf", 0.9134, 0.1115, 0.6305], ["Mg", 0.5237, 0.4472, 0.7856], ["O", 0.952, 0.2657, 0.6105], ["O", 0.6257, 0.1144, 0.5404], ["Hf", 0.8439, 0.2526, 0.7424], ["Hf", 0.894, 0.6268, 0.8905], ["Hf", 0.1072, 0.9792, 0.8078], ["O", 0.6826, 0.8434, 0.8852], ["O", 0.817, 0.1619, 0.9085], ["O", 0.0397, 0.6037, 0.8629], ["Hf", 0.1035, 0.959, 0.6364], ["O", 0.665, 0.5108, 0.8016], ["O", 0.9709, 0.5142, 0.9284], ["O", 0.0438, 0.6697, 0.7783], ["O", 0.1177, 0.1663, 0.5353], ["O", 0.8542, 0.1539, 0.6838], ["Hf", 0.3088, 0.3209, 0.9074], ["O", 0.2323, 0.5486, 0.8621], ["O", 0.7456, 0.9776, 0.9556], ["O", 0.1652, 0.6132, 0.9608], ["Hf", 0.5858, 0.2174, 0.6057], ["O", 0.9918, 0.2869, 0.9503], ["O", 0.6985, 0.1981, 0.7329], ["Hf", 0.2623, 0.0336, 0.7283], ["O", 0.8536, 0.3479, 0.5319], ["O", 0.3967, 0.9741, 0.562], ["O", 0.3526, 0.3293, 0.6696], ["O", 0.5943, 0.0097, 0.7194], ["O", 0.3224, 0.7027, 0.8183], ["O", 0.6346, 0.4758, 0.6815], ["O", 0.5022, 0.3572, 0.6118], ["O", 0.7461, 0.6786, 0.8565], ["O", 0.816, 0.975, 0.6237], ["O", 0.26, 0.5405, 0.6969], ["O", 0.1571, 0.8251, 0.8092], ["O", 0.7299, 0.7135, 0.5644], ["Hf", 0.0808, 0.692, 0.5703], ["O", 0.3101, 0.4784, 0.6138], ["O", 0.5468, 0.7154, 0.7917], ["Hf", 0.3464, 0.3148, 0.606], ["O", 0.0615, 0.7636, 0.7108], ["O", 0.4399, 0.1801, 0.5934], ["O", 0.8321, 0.4722, 0.8677], ["O", 0.7206, 0.132, 0.8255], ["O", 0.6943, 0.6334, 0.7316], ["O", 0.934, 0.7849, 0.8633], ["O", 0.179, 0.3595, 0.6131], ["O", 0.0502, 0.8092, 0.6213], ["O", 0.4053, 0.8822, 0.8064], ["O", 0.996, 0.9897, 0.5801], ["O", 0.1458, 0.8221, 0.9539], ["O", 0.1536, 0.9488, 0.8709], ["O", 0.0723, 0.3919, 0.8794], ["O", 0.6082, 0.9112, 0.5677], ["O", 0.4071, 0.4115, 0.9816], ["Hf", 0.8109, 0.3206, 0.5894], ["Hf", 0.5841, 0.19, 0.8429], ["Hf", 0.409, 0.2157, 0.7079], ["O", 0.556, 0.0722, 0.8], ["O", 0.7171, 0.9145, 0.799], ["Hf", 0.1417, 0.0633, 0.9257], ["Hf", 0.2655, 0.4341, 0.8045], ["O", 0.3091, 0.3553, 0.5441], ["O", 0.4584, 0.7444, 0.5776], ["O", 0.3626, 0.5963, 0.9347], ["O", 0.3262, 0.5731, 0.5449], ["Hf", 0.9516, 0.7822, 0.7598], ["O", 0.1032, 0.3804, 0.6937], ["Hf", 0.6047, 0.4721, 0.6177], ["O", 0.845, 0.7815, 0.6292], ["O", 0.8554, 0.9875, 0.8629], ["O", 0.3437, 0.8164, 0.9819], ["Hf", 0.8673, 0.1354, 0.8435]]}, "definitions": "The barrier for holes is the channel's valence edge less the insulator's, and that for electrons is the insulator's conduction edge less the channel's. By our own rule, the glass's valence edge passes over one filled level for every 20 anions, which in oxides usually puts it 0.2 to 0.7 eV under the highest, and with nitrogen can put it further. Its conduction edge passes over up to as many empty levels that are spread over fewer than ten atoms.", "notes_on_the_results": {"caveats": ["The channel has next to no gap in this calculation, and any that the real one has would lower the barrier for electrons."]}, "run_times": ["r²SCAN and HSE06 on the channel's crystal in our DFT code (8 atoms): 59 s on 16 vCPUs (AMD EPYC).", "melt, quench and vibrations of the glass with PET-MAD, 6 runs (104 atoms): 1,799 to 2,653 s each on 4 vCPUs (AMD EPYC).", "r²SCAN relaxation of the glass in our DFT code, 6 runs (104 atoms): 200 to 712 s each on 16 vCPUs (AMD EPYC).", "levels of the glass in our DFT code, once with HSE06 and twice with dielectric-dependent PBE0, 6 runs (104 atoms): 451 to 629 s each on 16 vCPUs (AMD EPYC).", "melt and quench of the insulator on the channel with PET-MAD, 10 runs (277 atoms): 995 to 1,517 s each on 16 vCPUs (AMD EPYC).", "r²SCAN relaxation of the stack in our DFT code, 10 runs (277 atoms): 444 to 1,409 s each on 16 vCPUs (AMD EPYC, Intel Xeon)."]}